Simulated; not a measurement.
{"formula": "BiZn2VO6", "space_group": "P-1", "property": "point defect", "of": {"defect": "V vacancy"}, "method": {"name": "DD-RSH-CAM supercell at one k-point, with the atoms held where r²SCAN left them after a search in PBEsol, and corrected for its size", "program": "VASP 6.6.1, with our DFT code for the band gap and the permittivities, and pydefect 0.10.1 for the correction"}, "notes": ["Charges from +3 to −5 were calculated, in a supercell of 80 atoms whose images lie 10.5 Å apart. There, at one mean-value k-point, away from Γ, VASP relaxed 76 defect structures with PBEsol, and then, with r²SCAN, the best at each charge that the defect held. A relaxation stops, often at its first step in the second functional, once it is predicted to gain under 4 meV more in the first or 8 meV in the second, and that gain is counted. One that runs out of steps may have up to 50 meV left. The size correction (after Kumagai and Oba) uses a static permittivity of 12.7 to 18.4 by axis.", "Only the nearest neighbours are listed, so longer bonds may be left out."], "caution": "Some of these results are doubtful; see the notes after them.", "values": {"host_band_gap_eV": 5.18, "stable_charges": null, "transition_levels": [{"charges": "+2/+1", "above_valence_band_eV": 0.93, "below_conduction_band_eV": 4.25}, {"charges": "+1/-2", "above_valence_band_eV": 2.71, "below_conduction_band_eV": 2.47}, {"charges": "-2/-4", "above_valence_band_eV": null, "below_conduction_band_eV": null}, {"charges": "-4/-5", "above_valence_band_eV": 3.8, "below_conduction_band_eV": 1.37}]}, "structure": {"cell": {"a": 5.725, "b": 6.863, "c": 6.897, "alpha": 80.32, "beta": 79.11, "gamma": 80.56}, "sites": [["Bi", "2i", 0.2157, 0.2963, 0.2147], ["Zn", "2i", 0.2762, 0.9082, 0.5885], ["Zn", "2i", 0.2792, 0.3876, 0.6719], ["V", "2i", 0.2284, 0.8052, 0.1148], ["O", "2i", 0.009, 0.3131, 0.8941], ["O", "2i", 0.135, 0.6605, 0.6209], ["O", "2i", 0.1393, 0.9848, 0.279], ["O", "2i", 0.3373, 0.9058, 0.8823], ["O", "2i", 0.3581, 0.1904, 0.494], ["O", "2i", 0.4448, 0.6222, 0.1944]], "relaxed_in": "r²SCAN", "starting_structure": "a calculated one from the Materials Project"}, "ground_state": {"method": "r²SCAN", "program": "our DFT code", "energy_above_hull_meV_per_atom": 3, "magnetic_order": "none"}, "notes_on_the_results": {"notes": ["VASP then ran DD-RSH-CAM on ten of the defect's structures and on the perfect cell, with the atoms held. Those are the states that were stable in r²SCAN or might become so, and the hybrid hasn't tested any other charge. The valence-band top is the perfect cell's highest level, moved by r²SCAN's step from its k-point to the true top, and the gap of 5.2 eV is DD-RSH-CAM's by our DFT code. These values leave out spin–orbit coupling, which narrows the ground state's gap by 0.03 eV. DD-RSH-CAM's share of exact exchange falls from 100% at short range to 22% at long range, which is the inverse of the crystal's electronic permittivity, and is half way between at 0.4 Å. Where a band edge is made of d levels whose shell isn't full, DD-RSH-CAM's gap can be far too wide: by 1 to 3 eV in the monoxides from MnO to NiO (Liu et al., 2020, J. Phys.: Condens. Matter 32, 015502). In our tests it is 0.7 eV too wide in TiO₂, whose shell is empty, and in LiCoO₂, whose cobalt has no moment, it is 6.5 eV where HSE06 gives 4.2.", "The study in r²SCAN has these doubts. The closed shell at a charge of −3 came out unstable beside a stable open one, from whose structure it wasn't started. So a lower form or spin of it may have been missed, and its energy and levels aren't settled. That charge may be the lowest in mid-gap, so the energy there isn't settled. The hybrid ran only on its structures, so a level beside a charge of −3 isn't settled here either.", "As the Fermi level rises through the gap, the defect's charge seems to go from +2 to +1, then −2, then −4, then −5. (+2/+1) lies 0.93 eV above the valence-band top and 4.25 eV below the conduction-band bottom. (+1/−2) lies 2.71 eV above the valence-band top and 2.47 eV below the conduction-band bottom. It takes more than one electron at once, but there the charge 0 lies 0.06 eV higher and −1 lies 0.02 eV higher, so near that a negative U isn't shown. (−2/−4) isn't settled, and came out 3.54 eV above the valence-band top and 1.63 eV below the conduction-band bottom. It takes more than one electron at once (negative U), and there the charge −3 lies 0.43 eV higher. (−4/−5) lies 3.80 eV above the valence-band top and 1.37 eV below the conduction-band bottom.", "Counting from the valence-band top, the study from r²SCAN's energies, in HSE06's gap of 4.0 eV, has (+3/+2) at 0.15 eV; (+2/+1) at 0.67 eV; (+1/0) at 1.55 eV; (0/−1) at 1.96 eV; (−1/−2) at 1.96 eV; (−2/−5) at 2.55 eV. That puts (+3/+2) 3.90 eV, (+2/+1) 3.38 eV, (+1/0) 2.50 eV, (0/−1) 2.09 eV, (−1/−2) 2.08 eV and (−2/−5) 1.49 eV below HSE06's conduction-band bottom. Not all of that study's levels are settled.", "At a charge of −5, one O atom nearby moves 1.3 Å away from the site, and then has 1 V at 1.86 Å and 1 Zn at 2.11 Å. At a charge of −4, with one unpaired electron and 86% of the atoms' spin on one O, its 4 nearest O (at first 1.68 to 1.76 Å away) move by 0.2 to 0.5 Å outwards. At a charge of −2, with one unpaired electron and 92% of the atoms' spin on two O, one O atom nearby moves 1.6 Å, and then has 1 O at 1.35 Å. At a charge of +1, one O atom nearby moves 1.6 Å, into the empty site, and then has 2 O at 1.41 to 1.47 Å, while one other O atom moves 1.5 Å towards the site, and 4 atoms have between them formed 3 O–O bonds of 1.41 to 1.47 Å. At a charge of +2, with one unpaired electron and 95% of the atoms' spin on three O, one O atom nearby moves 1.7 Å, into the empty site, and then has 2 O at 1.38 Å.", "At a charge of +3, DD-RSH-CAM leaves a force of 2.2 eV/Å, net of any in the perfect cell, on an atom of a localised state that misses being stable by 0.42 eV, so that state might gain up to some tenths of an eV by relaxing.", "At a charge of −3 or above, the vacancy's holes can bond the anions around it in many ways. So further starting structures brought those anions together, or moved one towards the empty site. The most promising new structures, if any, were also relaxed in r²SCAN, and count where it finds them clearly lower. A still lower one isn't ruled out. At a charge of −5 the correction for the cell's size is 3.3 eV. It takes the charge as a point, and hasn't been tested here at so high a charge, so what rests on that state is less sure than usual.", "The remaining notes are on the crystal's structure and ground state.", "Without spin–orbit coupling, a wide gap in r²SCAN of an oxide of Bi is typically within about 10% of the measured edge of absorption."], "on_the_method": {"known_error": "This sort of defect wasn't checked systematically, but donors' levels deeper than 0.1 eV were 0.4 eV from measured ones on average, and anion vacancies' 0.2 eV."}}, "run_times": {"this_property": ["Our DFT code, r²SCAN DFPT permittivity and Born charges with their ground state (20 atoms, 36 k-points, further k-points of its own for the field's response): 16 s on 16 vCPUs (AMD EPYC).", "Our DFT code, RPA@r²SCAN dielectric matrix at one q-point with its ground state (20 atoms, 2 k-points, 1,084 empty bands, 150 eV screening cutoff): 25 s on 16 vCPUs (AMD EPYC).", "Our DFT code, DD-RSH-CAM single point (20 atoms, 30 k-points): 1.8 min on 16 vCPUs (AMD EPYC).", "Our DFT code, DD-RSH-CAM's screened stand-in single point with band energies (20 atoms, 30 k-points, bands at 5 k-points): 2.1 min on 16 vCPUs (AMD EPYC).", "Our DFT code, r²SCAN single point (20 atoms, 36 k-points): 10 s on 4 vCPUs (Intel Xeon Platinum 8488C).", "Our DFT code, HSE06 single point with band energies (20 atoms, 30 k-points, bands at 5 k-points): 3.4 min on 16 vCPUs (Intel Xeon).", "Our DFT code, r²SCAN single point with band energies (20 atoms, 80 k-points, bands at 4 k-points): 7 s on 16 vCPUs (Intel Xeon).", "Our DFT code, r²SCAN DFPT Γ-point phonons, permittivity and Born charges with their ground state (20 atoms, 36 k-points, further k-points of its own for the field's response): 37 s on 16 vCPUs (AMD EPYC).", "pydefect, finite-size charge corrections, 102 runs: 2 to 5 s each on 4 vCPUs, summing to 4.4 min.", "Its runs, timed or not, include those on the perfect crystal, and the semilocal search for the defect's structures."]}}